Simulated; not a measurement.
{"formula": "KMgP3O9", "space_group": "P-6c2", "property": "effective masses", "method": {"name": "r²SCAN without spin–orbit coupling or phonons, as the bare bands' conductivity masses, averaged over each edge's carriers at 300 K", "program": "The DFT code and BoltzTraP2 26.3.1", "known_error": "We have no test on bands as narrow as its holes', whose masses depend strongly on the functional, and whose real carriers often hop as small polarons, while in our tests the electrons' masses of 12 semiconductors were 8% off HSE06's."}, "notes": ["A carrier's mass is the harmonic mean over directions.", "The distance to the next band is the least at one k-point, among the states within 0.1 eV of the edge.", "The remaining notes are on the crystal's structure and ground state.", "A real form can lie above another if it is made at high pressure or temperature. DFT can also misrank two forms, as r²SCAN puts rutile above anatase, and hcp Co above bcc.", "The gap in r²SCAN is typically 20 to 30% too narrow, by our tests."], "structure": {"cell": {"a": 6.623, "c": 9.822}, "sites": [["K", "2a", 0, 0, 0], ["Mg", "2c", "1/3", "2/3", 0], ["P", "6k", 0.4416, 0.049, 0.25], ["O", "6k", 0.4275, 0.2839, 0.25], ["O", "12l", 0.0741, 0.4115, 0.12]], "relaxed_in": "r²SCAN", "starting_structure": "a measured one from the Crystallography Open Database"}, "values": {"electron_mass_mₑ": 0.54, "electron_masses_by_direction_mₑ": {"in the ab plane": 0.52, "along c": 0.58}, "electron_density_of_states_mass_mₑ": 0.53, "effective_density_of_conduction_states_at_300_K_per_cm3": 9.8e+18, "conduction_bottom_at": "Γ", "distance_to_the_next_conduction_band_eV": 1.17, "hole_mass_mₑ": 3.4, "hole_masses_by_direction_mₑ": {"in the ab plane": 7.9, "along c": 1.6}, "hole_density_of_states_mass_mₑ": 7.6, "effective_density_of_valence_states_at_300_K_per_cm3": 5.2e+20, "valence_top_at": "M", "distance_to_the_next_valence_band_eV": 0.12}, "ground_state": {"method": "r²SCAN", "program": "dft", "energy_above_hull_meV_per_atom": 6, "magnetic_order": "none"}, "notes_on_the_results": {"notes": ["The remaining notes are on the crystal's structure and ground state.", "The crystal lies 6 meV per atom above another structure of this formula, one from our own calculations in space group R3."]}, "run_times": {"this_property": ["r²SCAN single point with band energies, 5 runs (28 atoms, 48 k-points): from 12 s (bands at 24 k-points) to 54 s (bands at 320 k-points) on 16 vCPUs (AMD EPYC), summing to 2.9 min.", "BoltzTraP2, band interpolation and Boltzmann transport (28 atoms, 6 bands, 264 irreducible k-points): 4 s on 4 vCPUs (AMD EPYC).", "Together these used 46 vCPU-minutes."]}}